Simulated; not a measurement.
{"material": "amorphous Ga₀.₇Sc₀.₃O₁.₂₉N₀.₁₄ on Si", "family": "amorphous insulators on silicon, germanium and other cubic channels", "design": {"channel": "Si", "host": "Ga", "guest": "Sc", "share": 0.3, "nitrogen": 0.1}, "what": "one periodic stack of amorphous Ga₀.₇Sc₀.₃O₁.₂₉N₀.₁₄ and Si(001), with two interfaces", "formula": "Ga37Sc16N9O82Si88", "method": "A stack is periodic, with two abrupt interfaces on Si(001), and has no native oxide, interlayer, hydrogen or fixed charge. The insulator has just enough extra anions to take the electrons of the faces' cut bonds. The insulator was melted and quenched between the faces by the learned potential PET-MAD, with every mass set to 25 u, under restraints that keep the channel whole, its back bonds free of anions, the anions apart and the film unpolarised. Then r²SCAN relaxed it for up to about eight steps at one k-point, with the channel's inner planes held, and lined up the two sides by the potentials at their atoms. The insulator's edges are medians over 6 cells of the glass alone, which PET-MAD quenched and r²SCAN relaxed. They are from PBE0 with 1/ε∞ of exact exchange, in one snapshot of PET-MAD's zero-point and 300 K vibrations. The channel's edges are HSE06's at r²SCAN's lattice, with the valence edge raised as spin–orbit coupling raises r²SCAN's. The code is our DFT code, but for the channel's lattice and spin–orbit shift and the glass's ε∞, which are VASP's.", "check_against_measurements": {"summary": "This method failed its check, against internal photoemission from one group on 12 channels and photoemission from seven groups on silicon. Between channels, a change in the insulator's conduction edge over the channel's valence edge was 0.68 eV off (root mean square), where 0.5 was allowed and predicting no change gives 0.70. A change of insulator was 0.69 eV off for electrons, against 0.64, and 0.87 for holes, against 0.92. Without silica, both were about twice as far off as predicting no change. Against internal photoemission, the conduction edges of insulators other than silica lay 0.5 eV too low on silicon, on average, and 0.5 eV too high on germanium. Barriers for holes were 0.7 eV too high on average, and Al₂O₃'s and HfO₂'s on silicon 0.9 to 2.3 eV too high. Nine of the alloy channels weren't compared, SiGe among them. The channel's gap, which the barrier for electrons subtracts, is unchecked, as are the density, the permittivity and the bonds.", "properties": {}}, "caveats": ["The potential feels no long-range field, and it sets where the ions near the interface end up, and so the interface's dipole. Melting eight pairs again in r²SCAN moved their mean barriers by up to 0.7 eV, and the standard errors leave that out.", "A stack has a gap if r²SCAN gives it over 0.3 eV at its one k-point. The others are averaged in, and the mean is unsound if they are the majority.", "By our own rule, a cell is partly crystallised if its cations' strongest Bragg peak is over half a perfect crystal's. Glassy ones have 0.15 to 0.4 of it, and some lie between.", "The hybrid's gaps of these glasses can miss those of real films by about 2 eV either way. Silica's is 9.9 eV against a measured 8.9 (Afanas'ev and Stesmans, 2000)."], "this_stack": {"electron_barrier_ev": null, "hole_barrier_ev": null, "r2scan_gap_at_one_k_point_ev": 0.298}, "mean_of_all_stacks": {"electron_barrier_ev": null, "hole_barrier_ev": null, "percent_with_a_gap": 10.0}, "partly_crystallised": false, "strongest_bragg_peak_of_the_cations": 0.248, "mean_atom_of_the_channel_faces": {"bonds_to_insulator_anions": 2.0, "bonds_to_insulator_cations": 0.062, "bonds_along_the_face": 0.0, "share_with_under_four_bonds": 0.0}, "largest_force_left_ev_angstrom": 0.116, "quench_ps": 13.8, "structure_from_learned_potential": {"lattice_angstrom": [[10.88, 0.0, 0.0], [0.0, 10.88, 0.0], [0.0, 0.0, 31.698]], "sites_fractional": [["Si", 0.0225, 0.027, 0.4231], ["Si", 0.2264, 0.2335, 0.4215], ["Si", 0.9868, 0.4698, 0.4317], ["Si", 0.2715, 0.778, 0.4357], ["Si", 0.4693, 0.9938, 0.4338], ["Si", 0.7749, 0.2661, 0.4304], ["Si", 0.5313, 0.5189, 0.4319], ["Si", 0.7299, 0.7353, 0.4319], ["Si", 0.1206, 0.3782, 0.3825], ["Si", 0.3759, 0.1249, 0.3841], ["Si", 0.1321, 0.8734, 0.387], ["Si", 0.3778, 0.6288, 0.3919], ["Si", 0.633, 0.3776, 0.3873], ["Si", 0.8731, 0.1281, 0.3839], ["Si", 0.6197, 0.8813, 0.3908], ["Si", 0.8782, 0.6253, 0.3911], ["Si", 0.9986, 0.2502, 0.341], ["Si", 0.2501, 0.9997, 0.3423], ["Si", 0.0011, 0.7491, 0.3456], ["Si", 0.2549, 0.5063, 0.3449], ["Si", 0.5043, 0.2534, 0.3441], ["Si", 0.7461, 0.9979, 0.3445], ["Si", 0.4993, 0.7524, 0.3457], ["Si", 0.7557, 0.503, 0.3442], ["Si", 0.125, 0.125, 0.3003], ["Si", 0.375, 0.375, 0.3003], ["Si", 0.125, 0.625, 0.3003], ["Si", 0.375, 0.875, 0.3003], ["Si", 0.625, 0.125, 0.3003], ["Si", 0.875, 0.375, 0.3003], ["Si", 0.625, 0.625, 0.3003], ["Si", 0.875, 0.875, 0.3003], ["Si", 0.0, 0.0, 0.2574], ["Si", 0.25, 0.25, 0.2574], ["Si", 0.0, 0.5, 0.2574], ["Si", 0.25, 0.75, 0.2574], ["Si", 0.5, 0.0, 0.2574], ["Si", 0.75, 0.25, 0.2574], ["Si", 0.5, 0.5, 0.2574], ["Si", 0.75, 0.75, 0.2574], ["Si", 0.125, 0.375, 0.2145], ["Si", 0.375, 0.125, 0.2145], ["Si", 0.125, 0.875, 0.2145], ["Si", 0.375, 0.625, 0.2145], ["Si", 0.625, 0.375, 0.2145], ["Si", 0.875, 0.125, 0.2145], ["Si", 0.625, 0.875, 0.2145], ["Si", 0.875, 0.625, 0.2145], ["Si", 0.0, 0.25, 0.1716], ["Si", 0.25, 0.0, 0.1716], ["Si", 0.0, 0.75, 0.1716], ["Si", 0.25, 0.5, 0.1716], ["Si", 0.5, 0.25, 0.1716], ["Si", 0.75, 0.0, 0.1716], ["Si", 0.5, 0.75, 0.1716], ["Si", 0.75, 0.5, 0.1716], ["Si", 0.125, 0.125, 0.1287], ["Si", 0.375, 0.375, 0.1287], ["Si", 0.125, 0.625, 0.1287], ["Si", 0.375, 0.875, 0.1287], ["Si", 0.625, 0.125, 0.1287], ["Si", 0.875, 0.375, 0.1287], ["Si", 0.625, 0.625, 0.1287], ["Si", 0.875, 0.875, 0.1287], ["Si", 0.001, 0.9999, 0.0869], ["Si", 0.2518, 0.2483, 0.0854], ["Si", 0.0006, 0.499, 0.0844], ["Si", 0.2514, 0.7493, 0.0843], ["Si", 0.4995, 0.0015, 0.0834], ["Si", 0.7487, 0.2515, 0.0839], ["Si", 0.502, 0.4977, 0.0845], ["Si", 0.7526, 0.7492, 0.085], ["Si", 0.1233, 0.3687, 0.0422], ["Si", 0.3769, 0.1305, 0.0396], ["Si", 0.1294, 0.8833, 0.0432], ["Si", 0.3718, 0.6178, 0.0409], ["Si", 0.6297, 0.3779, 0.0384], ["Si", 0.8771, 0.1224, 0.0435], ["Si", 0.629, 0.8756, 0.0413], ["Si", 0.88, 0.6259, 0.0406], ["Si", 0.0128, 0.2283, 0.9988], ["Si", 0.2268, 0.0282, 0.9971], ["Si", 0.9905, 0.7749, 0.001], ["Si", 0.2638, 0.4689, 0.9976], ["Si", 0.4859, 0.2728, 0.9944], ["Si", 0.7809, 0.9787, 0.9989], ["Si", 0.5229, 0.7243, 0.0027], ["Si", 0.7391, 0.5258, 0.9939], ["O", 0.76, 0.0358, 0.951], ["O", 0.1496, 0.7973, 0.7134], ["Ga", 0.7117, 0.3786, 0.8366], ["O", 0.6228, 0.2323, 0.6413], ["O", 0.2339, 0.9919, 0.5347], ["O", 0.7139, 0.7981, 0.9043], ["Ga", 0.875, 0.8713, 0.6642], ["O", 0.5027, 0.1563, 0.7913], ["N", 0.4002, 0.6558, 0.8072], ["Ga", 0.2386, 0.4763, 0.8987], ["O", 0.6101, 0.2907, 0.8724], ["O", 0.8711, 0.5393, 0.7385], ["Ga", 0.4554, 0.576, 0.614], ["O", 0.9957, 0.6674, 0.5459], ["O", 0.9951, 0.3862, 0.7898], ["O", 0.1118, 0.9283, 0.7844], ["O", 0.5483, 0.2329, 0.5473], ["Ga", 0.1938, 0.5009, 0.5999], ["O", 0.7531, 0.078, 0.873], ["O", 0.7146, 0.9951, 0.5336], ["O", 0.3201, 0.3081, 0.5472], ["Ga", 0.9531, 0.7967, 0.5756], ["O", 0.1123, 0.3796, 0.8779], ["O", 0.5979, 0.8628, 0.8063], ["Sc", 0.5885, 0.2935, 0.7578], ["Ga", 0.0617, 0.9668, 0.8395], ["O", 0.7939, 0.7995, 0.4725], ["Ga", 0.4441, 0.6448, 0.7475], ["O", 0.5927, 0.6281, 0.7179], ["Sc", 0.167, 0.3555, 0.5171], ["O", 0.2444, 0.2095, 0.7881], ["O", 0.6288, 0.6266, 0.9856], ["N", 0.3406, 0.1424, 0.8779], ["Sc", 0.955, 0.4163, 0.9134], ["O", 0.7913, 0.5021, 0.9452], ["Ga", 0.6297, 0.126, 0.5116], ["Ga", 0.4571, 0.2598, 0.8983], ["N", 0.8678, 0.1726, 0.6976], ["Ga", 0.7421, 0.6539, 0.6197], ["Sc", 0.9261, 0.5694, 0.7984], ["O", 0.7002, 0.3825, 0.7188], ["O", 0.8061, 0.015, 0.7863], ["Ga", 0.2305, 0.6495, 0.8178], ["O", 0.974, 0.0004, 0.4721], ["O", 0.1182, 0.1281, 0.9835], ["O", 0.9401, 0.2851, 0.9585], ["O", 0.7698, 0.7389, 0.671], ["O", 0.0572, 0.2048, 0.531], ["Ga", 0.8046, 0.9408, 0.9024], ["Ga", 0.2991, 0.193, 0.734], ["Ga", 0.9849, 0.2423, 0.5822], ["O", 0.0015, 0.1274, 0.8342], ["N", 0.5475, 0.2302, 0.9483], ["O", 0.1838, 0.8987, 0.8723], ["N", 0.3746, 0.8821, 0.4557], ["O", 0.1885, 0.728, 0.4742], ["O", 0.3658, 0.9527, 0.7983], ["Ga", 0.5441, 0.7678, 0.9104], ["Ga", 0.3821, 0.9587, 0.5112], ["O", 0.8798, 0.8701, 0.9863], ["O", 0.6807, 0.8985, 0.7291], ["O", 0.8808, 0.3676, 0.443], ["Sc", 0.4346, 0.2831, 0.4977], ["N", 0.4854, 0.0812, 0.4806], ["O", 0.0538, 0.3971, 0.5941], ["Sc", 0.1666, 0.7592, 0.6526], ["Ga", 0.4826, 0.524, 0.8433], ["O", 0.1936, 0.4995, 0.9532], ["O", 0.8807, 0.7557, 0.7848], ["O", 0.0706, 0.1467, 0.623], ["O", 0.2155, 0.5274, 0.5429], ["Ga", 0.4453, 0.8208, 0.826], ["O", 0.9518, 0.6022, 0.8855], ["O", 0.1286, 0.1271, 0.4368], ["O", 0.3773, 0.1721, 0.6261], ["O", 0.0106, 0.3714, 0.6871], ["O", 0.4193, 0.2976, 0.7122], ["O", 0.5586, 0.4422, 0.5933], ["Sc", 0.5326, 0.9965, 0.7605], ["Ga", 0.3121, 0.9833, 0.9], ["Ga", 0.3654, 0.1233, 0.8217], ["Sc", 0.7219, 0.2151, 0.9185], ["O", 0.7651, 0.2671, 0.7928], ["O", 0.7304, 0.198, 0.4727], ["Ga", 0.026, 0.2034, 0.6781], ["O", 0.3272, 0.5541, 0.7211], ["Sc", 0.0984, 0.2824, 0.825], ["O", 0.0628, 0.4889, 0.4765], ["Sc", 0.588, 0.7947, 0.6865], ["O", 0.4673, 0.7797, 0.9597], ["O", 0.9454, 0.8849, 0.8751], ["O", 0.6305, 0.6277, 0.4456], ["O", 0.9606, 0.9417, 0.5465], ["N", 0.3421, 0.4429, 0.627], ["Ga", 0.2287, 0.0989, 0.6369], ["O", 0.0042, 0.8258, 0.63], ["O", 0.8415, 0.3233, 0.8774], ["O", 0.44, 0.8698, 0.8806], ["O", 0.4725, 0.9023, 0.5599], ["O", 0.0553, 0.7338, 0.9578], ["Ga", 0.7055, 0.3671, 0.611], ["O", 0.4897, 0.4373, 0.4716], ["Ga", 0.7835, 0.1559, 0.644], ["O", 0.2805, 0.9669, 0.9553], ["O", 0.5689, 0.6186, 0.8819], ["O", 0.7793, 0.7745, 0.5811], ["Ga", 0.4366, 0.3049, 0.591], ["O", 0.0988, 0.5898, 0.6388], ["Sc", 0.8785, 0.3486, 0.7383], ["O", 0.3333, 0.7083, 0.6174], ["Ga", 0.7482, 0.8508, 0.7831], ["O", 0.2657, 0.2947, 0.4668], ["Ga", 0.7958, 0.0446, 0.7282], ["O", 0.7731, 0.984, 0.6352], ["O", 0.3824, 0.0476, 0.7193], ["Ga", 0.1137, 0.6259, 0.51], ["N", 0.8237, 0.2479, 0.5963], ["O", 0.2524, 0.9322, 0.6355], ["Ga", 0.9711, 0.4716, 0.6419], ["Ga", 0.8295, 0.1381, 0.8263], ["O", 0.1813, 0.1523, 0.6943], ["O", 0.3736, 0.3728, 0.9841], ["Ga", 0.7366, 0.5431, 0.703], ["O", 0.0919, 0.6649, 0.7901], ["Ga", 0.3921, 0.8695, 0.6099], ["O", 0.3848, 0.4186, 0.8774], ["Sc", 0.5089, 0.1198, 0.6701], ["O", 0.7714, 0.5388, 0.8337], ["O", 0.4313, 0.811, 0.7285], ["Sc", 0.6538, 0.9138, 0.5879], ["Sc", 0.7662, 0.6179, 0.892], ["Ga", 0.0836, 0.0381, 0.5199], ["O", 0.2151, 0.6315, 0.8743], ["Sc", 0.271, 0.9096, 0.7427], ["Ga", 0.8437, 0.9279, 0.503], ["N", 0.7946, 0.5028, 0.6409], ["O", 0.5747, 0.6913, 0.6247], ["O", 0.6252, 0.1224, 0.7221], ["O", 0.9261, 0.9198, 0.7159], ["Sc", 0.0694, 0.7441, 0.898], ["Ga", 0.0187, 0.8153, 0.7541], ["O", 0.5265, 0.9352, 0.6431], ["O", 0.5609, 0.4301, 0.803], ["Ga", 0.3554, 0.4337, 0.6852]]}, "structure_after_r2scan": {"lattice_angstrom": [[10.88, 0.0, 0.0], [0.0, 10.88, 0.0], [0.0, 0.0, 31.698]], "sites_fractional": [["Si", 0.021, 0.0272, 0.4222], ["Si", 0.2222, 0.2322, 0.4209], ["Si", 0.9814, 0.4683, 0.4312], ["Si", 0.2674, 0.7763, 0.4354], ["Si", 0.4659, 0.993, 0.4333], ["Si", 0.7724, 0.2647, 0.4309], ["Si", 0.5293, 0.518, 0.4322], ["Si", 0.7261, 0.7334, 0.4322], ["Si", 0.1176, 0.3782, 0.3826], ["Si", 0.3742, 0.1255, 0.3842], ["Si", 0.1294, 0.8725, 0.3872], ["Si", 0.3755, 0.6274, 0.3928], ["Si", 0.6306, 0.3768, 0.388], ["Si", 0.8705, 0.1281, 0.3842], ["Si", 0.6182, 0.8808, 0.3913], ["Si", 0.8757, 0.6256, 0.3915], ["Si", 0.9972, 0.2492, 0.341], ["Si", 0.2487, 0.999, 0.3423], ["Si", 0.9995, 0.7481, 0.3452], ["Si", 0.254, 0.5055, 0.3448], ["Si", 0.5037, 0.2532, 0.3439], ["Si", 0.745, 0.9966, 0.3443], ["Si", 0.4975, 0.7511, 0.3459], ["Si", 0.7544, 0.5014, 0.3444], ["Si", 0.125, 0.125, 0.3003], ["Si", 0.375, 0.375, 0.3003], ["Si", 0.125, 0.625, 0.3003], ["Si", 0.375, 0.875, 0.3003], ["Si", 0.625, 0.125, 0.3003], ["Si", 0.875, 0.375, 0.3003], ["Si", 0.625, 0.625, 0.3003], ["Si", 0.875, 0.875, 0.3003], ["Si", 0.0, 0.0, 0.2574], ["Si", 0.25, 0.25, 0.2574], ["Si", 0.0, 0.5, 0.2574], ["Si", 0.25, 0.75, 0.2574], ["Si", 0.5, 0.0, 0.2574], ["Si", 0.75, 0.25, 0.2574], ["Si", 0.5, 0.5, 0.2574], ["Si", 0.75, 0.75, 0.2574], ["Si", 0.125, 0.375, 0.2145], ["Si", 0.375, 0.125, 0.2145], ["Si", 0.125, 0.875, 0.2145], ["Si", 0.375, 0.625, 0.2145], ["Si", 0.625, 0.375, 0.2145], ["Si", 0.875, 0.125, 0.2145], ["Si", 0.625, 0.875, 0.2145], ["Si", 0.875, 0.625, 0.2145], ["Si", 0.0, 0.25, 0.1716], ["Si", 0.25, 0.0, 0.1716], ["Si", 0.0, 0.75, 0.1716], ["Si", 0.25, 0.5, 0.1716], ["Si", 0.5, 0.25, 0.1716], ["Si", 0.75, 0.0, 0.1716], ["Si", 0.5, 0.75, 0.1716], ["Si", 0.75, 0.5, 0.1716], ["Si", 0.125, 0.125, 0.1287], ["Si", 0.375, 0.375, 0.1287], ["Si", 0.125, 0.625, 0.1287], ["Si", 0.375, 0.875, 0.1287], ["Si", 0.625, 0.125, 0.1287], ["Si", 0.875, 0.375, 0.1287], ["Si", 0.625, 0.625, 0.1287], ["Si", 0.875, 0.875, 0.1287], ["Si", 0.001, 0.9989, 0.087], ["Si", 0.252, 0.2478, 0.0858], ["Si", 0.0005, 0.4988, 0.0848], ["Si", 0.2511, 0.7488, 0.0847], ["Si", 0.4994, 0.001, 0.0839], ["Si", 0.7489, 0.2509, 0.0842], ["Si", 0.5018, 0.4968, 0.0846], ["Si", 0.7522, 0.749, 0.0851], ["Si", 0.1231, 0.369, 0.0429], ["Si", 0.3759, 0.128, 0.04], ["Si", 0.1285, 0.8807, 0.0432], ["Si", 0.3701, 0.6166, 0.0413], ["Si", 0.6285, 0.3749, 0.0383], ["Si", 0.8762, 0.122, 0.0436], ["Si", 0.6272, 0.8751, 0.0414], ["Si", 0.8787, 0.624, 0.0406], ["Si", 0.0151, 0.2272, 0.0004], ["Si", 0.2254, 0.0262, 0.9986], ["Si", 0.9881, 0.7732, 0.0018], ["Si", 0.2638, 0.4674, 0.9983], ["Si", 0.4823, 0.2699, 0.9957], ["Si", 0.7798, 0.9766, 0.9999], ["Si", 0.5209, 0.7226, 0.0038], ["Si", 0.7352, 0.524, 0.9954], ["O", 0.7546, 0.0318, 0.9513], ["O", 0.1347, 0.7893, 0.7124], ["Ga", 0.7, 0.369, 0.8369], ["O", 0.6105, 0.2231, 0.6417], ["O", 0.2263, 0.9933, 0.5351], ["O", 0.703, 0.7899, 0.9052], ["Ga", 0.8597, 0.8642, 0.6636], ["O", 0.4868, 0.147, 0.7908], ["N", 0.3867, 0.6466, 0.807], ["Ga", 0.228, 0.4697, 0.8988], ["O", 0.5975, 0.2815, 0.8716], ["O", 0.8504, 0.5292, 0.7392], ["Ga", 0.4393, 0.571, 0.6136], ["O", 0.9994, 0.667, 0.5487], ["O", 0.9812, 0.3774, 0.7895], ["O", 0.0984, 0.9154, 0.7849], ["O", 0.5408, 0.2306, 0.548], ["Ga", 0.1779, 0.4962, 0.6], ["O", 0.7387, 0.0677, 0.8727], ["O", 0.7055, 0.9926, 0.534], ["O", 0.3109, 0.3036, 0.546], ["Ga", 0.9402, 0.7969, 0.5743], ["O", 0.1012, 0.3735, 0.8774], ["O", 0.5835, 0.8509, 0.8057], ["Sc", 0.5735, 0.2839, 0.7579], ["Ga", 0.0485, 0.9581, 0.8398], ["O", 0.7862, 0.7969, 0.4742], ["Ga", 0.4295, 0.6319, 0.7472], ["O", 0.5726, 0.6136, 0.7142], ["Sc", 0.1595, 0.3535, 0.5154], ["O", 0.2292, 0.1984, 0.7883], ["O", 0.6271, 0.6262, 0.9858], ["N", 0.3325, 0.1324, 0.8784], ["Sc", 0.944, 0.4097, 0.9141], ["O", 0.7835, 0.4962, 0.946], ["Ga", 0.6233, 0.1256, 0.5112], ["Ga", 0.4464, 0.252, 0.8988], ["N", 0.8549, 0.1616, 0.6978], ["Ga", 0.7279, 0.6481, 0.619], ["Sc", 0.9119, 0.56, 0.7983], ["O", 0.6852, 0.3696, 0.7181], ["O", 0.786, 0.0055, 0.7857], ["Ga", 0.2164, 0.6387, 0.8168], ["O", 0.9699, 0.9973, 0.4714], ["O", 0.1193, 0.1275, 0.9842], ["O", 0.9442, 0.2861, 0.9598], ["O", 0.7539, 0.7327, 0.6703], ["O", 0.0492, 0.2034, 0.5308], ["Ga", 0.7926, 0.9331, 0.9031], ["Ga", 0.2845, 0.1829, 0.7341], ["Ga", 0.9718, 0.2387, 0.5808], ["O", 0.9864, 0.1178, 0.8329], ["N", 0.5394, 0.2251, 0.9485], ["O", 0.1714, 0.8941, 0.8731], ["N", 0.3696, 0.8825, 0.4553], ["O", 0.1878, 0.7292, 0.4758], ["O", 0.3526, 0.9414, 0.7986], ["Ga", 0.5334, 0.7591, 0.9111], ["Ga", 0.3732, 0.9588, 0.5101], ["O", 0.8789, 0.8693, 0.9862], ["O", 0.664, 0.8868, 0.7286], ["O", 0.8772, 0.3667, 0.4447], ["Sc", 0.429, 0.282, 0.4964], ["N", 0.4793, 0.0816, 0.4806], ["O", 0.0384, 0.3928, 0.5951], ["Sc", 0.1508, 0.7547, 0.6513], ["Ga", 0.4709, 0.5161, 0.843], ["O", 0.1935, 0.4979, 0.9536], ["O", 0.867, 0.7463, 0.7852], ["O", 0.0561, 0.1426, 0.6222], ["O", 0.206, 0.5221, 0.5436], ["Ga", 0.4327, 0.8099, 0.8266], ["O", 0.9385, 0.5975, 0.8859], ["O", 0.1266, 0.1256, 0.4384], ["O", 0.3641, 0.1673, 0.6256], ["O", 0.9917, 0.364, 0.687], ["O", 0.4063, 0.2852, 0.7118], ["O", 0.5437, 0.4359, 0.5949], ["Sc", 0.5182, 0.9864, 0.7606], ["Ga", 0.3019, 0.9749, 0.9011], ["Ga", 0.3511, 0.1124, 0.822], ["Sc", 0.7088, 0.2059, 0.9184], ["O", 0.7515, 0.2577, 0.793], ["O", 0.7303, 0.195, 0.4738], ["Ga", 0.0115, 0.1969, 0.6772], ["O", 0.313, 0.534, 0.7241], ["Sc", 0.0838, 0.2741, 0.8252], ["O", 0.0568, 0.4891, 0.4767], ["Sc", 0.5717, 0.7852, 0.6852], ["O", 0.4607, 0.7745, 0.9607], ["O", 0.933, 0.8773, 0.8754], ["O", 0.6277, 0.6265, 0.4472], ["O", 0.95, 0.9433, 0.5463], ["N", 0.3265, 0.438, 0.6273], ["Ga", 0.2145, 0.0947, 0.6351], ["O", 0.989, 0.8217, 0.6296], ["O", 0.8295, 0.3138, 0.8785], ["O", 0.4269, 0.8586, 0.8811], ["O", 0.4613, 0.9, 0.5599], ["O", 0.0506, 0.7296, 0.9581], ["Ga", 0.6905, 0.3589, 0.6106], ["O", 0.4872, 0.4373, 0.4727], ["Ga", 0.7702, 0.1479, 0.6439], ["O", 0.2779, 0.9627, 0.9566], ["O", 0.5574, 0.6115, 0.8813], ["O", 0.768, 0.7688, 0.5807], ["Ga", 0.4236, 0.299, 0.5897], ["O", 0.0846, 0.5834, 0.6402], ["Sc", 0.8634, 0.3393, 0.7384], ["O", 0.3197, 0.7043, 0.6177], ["Ga", 0.7337, 0.8399, 0.7821], ["O", 0.2617, 0.296, 0.4662], ["Ga", 0.7804, 0.0338, 0.7276], ["O", 0.7573, 0.9768, 0.6351], ["O", 0.3657, 0.0366, 0.7199], ["Ga", 0.1095, 0.6251, 0.5097], ["N", 0.8122, 0.2434, 0.5971], ["O", 0.2382, 0.9284, 0.635], ["Ga", 0.955, 0.4665, 0.6421], ["Ga", 0.814, 0.1265, 0.8259], ["O", 0.1693, 0.1524, 0.6927], ["O", 0.3726, 0.3712, 0.9843], ["Ga", 0.7192, 0.5303, 0.702], ["O", 0.0786, 0.6534, 0.7883], ["Ga", 0.3777, 0.8661, 0.609], ["O", 0.3732, 0.4112, 0.8769], ["Sc", 0.4939, 0.113, 0.6701], ["O", 0.7601, 0.5276, 0.8343], ["O", 0.4152, 0.7977, 0.7281], ["Sc", 0.6413, 0.9079, 0.5861], ["Sc", 0.7546, 0.6101, 0.8928], ["Ga", 0.0762, 0.0365, 0.5187], ["O", 0.1994, 0.623, 0.8732], ["Sc", 0.2576, 0.8969, 0.7431], ["Ga", 0.8356, 0.9313, 0.5014], ["N", 0.7782, 0.4962, 0.6409], ["O", 0.5607, 0.6855, 0.6229], ["O", 0.6103, 0.1111, 0.7221], ["O", 0.9098, 0.9079, 0.7161], ["Sc", 0.058, 0.7378, 0.8985], ["Ga", 0.0053, 0.804, 0.7539], ["O", 0.5103, 0.9287, 0.6436], ["O", 0.5479, 0.4221, 0.8023], ["Ga", 0.3398, 0.4221, 0.6851]]}, "definitions": "The barrier for holes is the channel's valence edge less the insulator's, and that for electrons is the insulator's conduction edge less the channel's. By our own rule, the glass's valence edge passes over one filled level for every 20 anions, which in oxides usually puts it 0.2 to 0.7 eV under the highest, and with nitrogen can put it further. Its conduction edge passes over up to as many empty levels that are spread over fewer than ten atoms.", "notes_on_the_results": {"why_null": "Most of this design's stacks have no gap, so charge can cross their interfaces and pin the line-up. The mean barriers are left null, as are those of each stack with no gap."}, "run_times": ["r²SCAN and HSE06 on the channel's crystal in our DFT code (8 atoms): 26 s on 16 vCPUs (Intel Xeon).", "melt, quench and vibrations of the glass with PET-MAD, 6 runs (119 atoms): 2,604 to 2,888 s each on 4 vCPUs (AMD EPYC).", "r²SCAN relaxation of the glass in our DFT code, 6 runs (119 atoms): 227 to 955 s each on 16 vCPUs (AMD EPYC, Intel Xeon).", "levels of the glass in our DFT code, once with HSE06 and twice with dielectric-dependent PBE0, 6 runs (119 atoms): 336 to 1,006 s each on 16 vCPUs (AMD EPYC, Intel Xeon).", "melt and quench of the insulator on the channel with PET-MAD, 10 runs (232 atoms): 1,165 to 1,618 s each on 16 vCPUs (AMD EPYC).", "r²SCAN relaxation of the stack in our DFT code, 10 runs (232 atoms): 124 to 445 s each on 16 vCPUs (AMD EPYC, Intel Xeon)."]}